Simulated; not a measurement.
{"formula": "CaH2", "space_group": "P6_3/mmc", "property": "electric field gradients and quadrupole couplings", "method": {"name": "r²SCAN", "program": "dft", "known_error": "In our tests on 74 crystals, 83 quadrupole couplings of various elements lay typically 10% from the measured ones, and within 25% four times in five, though small ones can be far off."}, "notes": ["The gradients are for atoms at rest. Vzz is the tensor's principal value of largest size. A coupling is the size of eQVzz/h, for the isotope's tabulated quadrupole moment Q (Stone, IAEA, INDC(NDS)-0833, 2021). A site's number counts its element's sites in the structure's order.", "Our tests had no ²H.", "The remaining notes are on the crystal's structure and ground state.", "A real form can lie above another if it is made at high pressure or temperature. DFT can also misrank two forms, as r²SCAN puts rutile above anatase, and hcp Co above bcc.", "The gap in r²SCAN is typically 20 to 30% too narrow, by our tests."], "values": {"sites": {"Ca": {"Vzz_1e21_V_per_m2": 3.83, "asymmetry": 0.0, "Vzz_axis": "along c", "isotope": "43Ca", "quadrupole_coupling_size_MHz": 3.78, "highest_NQR_line_MHz": 0.809}, "H1": {"Vzz_1e21_V_per_m2": -0.057, "asymmetry": 0.0, "isotope": "2H", "quadrupole_coupling_size_MHz": 0.0039, "highest_NQR_line_MHz": 0.0029}, "H2": {"Vzz_1e21_V_per_m2": -0.25, "asymmetry": 0.0, "isotope": "2H", "quadrupole_coupling_size_MHz": 0.018, "highest_NQR_line_MHz": 0.013}}}, "measured": ["Measured on CaH2 (Pnma): field gradient asymmetry 0.7 (for Ca, give or take 0.2, by solid-state nuclear magnetic resonance, on a powder).", "Measured on CaH2 (Pnma): quadrupole coupling 1.2 MHz (for Ca, give or take 0.1, for ⁴³Ca, by solid-state nuclear magnetic resonance, on a powder)."], "structure": {"cell": {"a": 3.798, "c": 5.334}, "sites": [["Ca", "2c", "1/3", "2/3", 0.25], ["H", "2a", 0, 0, 0], ["H", "2d", "1/3", "2/3", 0.75]], "relaxed_in": "r²SCAN", "starting_structure": "a calculated one from the Materials Project"}, "ground_state": {"method": "r²SCAN", "program": "dft", "energy_above_hull_meV_per_atom": 61, "magnetic_order": "none"}, "notes_on_the_results": {"notes": ["The remaining notes are on the crystal's structure and ground state.", "The crystal lies 61 meV per atom above another structure of this formula, a measured one (COD 4103660) in space group Pnma."]}, "run_times": {"this_property": ["r²SCAN single point with electric field gradients (6 atoms, 700 k-points): 2 s on 4 vCPUs (AMD EPYC)."]}}